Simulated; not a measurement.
{"formula": "La2Pd12P7", "space_group": "P-3", "property": "relaxed structure and formation energy", "method": {"name": "r²SCAN", "program": "dft", "known_error": "On compounds other than oxides and halides in our tests, it missed measured formation enthalpies by 0.06 eV per atom and volumes by 1.6% on average. Its competing phases and elements may have used any of our builds. Put on one zero, their energies agreed within 0.13 meV per atom in nine of ten, but about one magnetic run in fifty ended in another state."}, "notes": ["A learned potential took the relaxation's first steps, and DFT finished it. No distortion of lower symmetry was looked for, except any that an order of spins or orbitals brings, so the crystal may be unstable against one.", "The hull is built from a list of measured and predicted phases of these elements, in the same method. Most of those were relaxed by a learned potential and then loosely by DFT, which in a few left the potential's cell as it was.", "In our tests the cohesive energies of 22 transition metals missed by 0.4 eV per atom on average, and a compound carries its elements' errors in proportion.", "The states at the Fermi level are averaged over about 0.1 eV.", "A label such as Pd1 counts that element's sites, in the structure's order.", "The formation energy is relative to double hcp La, fcc Pd (ferromagnetic in r²SCAN, unlike the real metal; the moments lower that metal by about 10 meV per Pd atom) and black P (measured enthalpies usually start from red P or else from white P, which lies higher).", "Our list of phases has no other structure of this formula, so none was compared."], "values": {"formation_energy_eV_per_atom": -0.777, "energy_above_hull_meV_per_atom": 21, "cohesive_energy_eV_per_atom": 4.62, "band_gap_eV": 0.0, "states_at_fermi_level_per_eV_per_atom": 0.46, "unenhanced_sommerfeld_coefficient_mJ_per_K2_per_mol_of_atoms": 1.09, "density_g_per_cm3": 8.72, "volume_Å3_per_atom": 16.07, "magnetic_order": "none", "dimensions_of_bonding": 3, "is_polar": false, "nearest_neighbours_Å": {"Pd–P": 2.34, "La–P": 3.12}, "neighbours": {"La": "6 P (3 at 3.12 and 3 at 3.13 Å) and 12 Pd (6 at 3.23, 3 at 3.43 and 3 at 3.56 Å) [LaP₆ trigonal prism; 3 more P at 4.02 Å]", "Pd1": "4 P at 2.40 to 2.57 Å, 5 Pd at 2.82 to 2.97 Å and 3 La (2 at 3.23 and 1 at 3.43 Å) [PdP₄ tetrahedron, angles 107 to 114°]", "Pd2": "4 P at 2.34 to 2.76 Å, 7 Pd at 2.82 to 3.01 Å and 1 La at 3.56 Å", "P1": "6 Pd at 2.34 Å [PPd₆ octahedron, angles 80 to 100°]", "P2": "7 Pd at 2.38 to 2.76 Å and 2 La at 3.12 and 3.13 Å"}, "lowest_mixture_of_other_formulas": [{"formula": "Pd3P", "space_group": "Pnma", "share_of_atoms": 0.457, "formation_energy_eV_per_atom": -0.509, "structure_is_from": "the Materials Project"}, {"formula": "La2Pd4P3", "space_group": "I-4m2", "share_of_atoms": 0.429, "formation_energy_eV_per_atom": -1.188, "structure_is_by_analogy": true}, {"formula": "PdP2", "space_group": "C2/c", "share_of_atoms": 0.114, "formation_energy_eV_per_atom": -0.497, "structure_is_from": "the Materials Project"}], "energy_above_that_mixture_meV_per_atom": 21}, "structure": {"cell": {"a": 9.734, "c": 4.113}, "sites": [["La", "2d", "1/3", "2/3", 0.2497], ["Pd", "6g", 0.0588, 0.4347, 0.7506], ["Pd", "6g", 0.1024, 0.2451, 0.2649], ["P", "1a", 0, 0, 0], ["P", "6g", 0.1117, 0.703, 0.7473]], "relaxed_in": "r²SCAN", "before_relaxation": {"source": "a calculated one from the Alexandria database", "space_group": "P-3", "cell": {"a": 9.79, "c": 4.118}, "sites": [["La", "2d", "1/3", "2/3", 0.2501], ["Pd", "6g", 0.0586, 0.4357, 0.7525], ["Pd", "6g", 0.1037, 0.2472, 0.2635], ["P", "1a", 0, 0, 0], ["P", "6g", 0.1133, 0.7042, 0.7479]]}}, "notes_on_the_results": {"notes": ["Through its 6 P, La shares faces with 2 La, edges with 12 Pd, and corners with 18 Pd. Through its 4 P, Pd1 shares edges with 3 La and 5 Pd, and corners with 2 La and 14 Pd (Pd–P–Pd 107 to 143°). Through its 4 P, Pd2 shares edges with 1 La and 5 Pd, and corners with 4 La and 13 Pd (Pd–P–Pd 68 to 180°).", "The relaxed crystal is itself among the listed phases, one from Alexandria.", "No lower state came from starting with parallel spins."]}, "run_times": {"relaxation_and_ground_state": ["The learned potential PET-MAD, first guess at the structure, which DFT may not use (21 atoms): 12 s on 4 vCPUs (AMD EPYC).", "r²SCAN single point (21 atoms, 36 k-points, spin-polarised): 14 s on 4 vCPUs (AMD EPYC).", "r²SCAN single point, 4 runs (21 atoms): from 7 s (144 k-points, light settings) to 21 s (300 k-points) on 16 vCPUs (Intel Xeon), summing to 56 s.", "r²SCAN relaxation (21 atoms, 144 k-points, 5 steps): 18 s on 16 vCPUs (Intel Xeon).", "r²SCAN single point with band energies (21 atoms, 160 k-points, bands at 128 k-points): 34 s on 16 vCPUs (AMD EPYC).", "Together these used 31 vCPU-minutes."]}}